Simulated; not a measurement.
{"formula": "VOF2", "space_group": "P1", "property": "electric field gradients and quadrupole couplings", "method": {"name": "r²SCAN+U (U = 1 eV on V)", "program": "dft", "known_error": "In our tests on 74 crystals, none a known magnet or with a U, 83 quadrupole couplings lay typically 10% from the measured ones, but small ones can be far off, and in four salts with nearly degenerate d orbitals Fe's Mössbauer splittings were mostly 1.6 to 3 times too large."}, "notes": ["The gradients are for atoms at rest. Vzz is the tensor's principal value of largest size. A coupling is the size of eQVzz/h, for the isotope's tabulated quadrupole moment Q (Stone, IAEA, INDC(NDS)-0833, 2021). A site's number counts its element's sites in the structure's order.", "The gradients are those of the magnetic state, whose order, uneven filling of the orbitals or slight distortion can give a site a gradient or an asymmetry that the structure's symmetry forbids. Where it makes a site's atoms differ, the largest is given. An NQR line leaves out the hyperfine field of that order, which would split it.", "The remaining notes are on the crystal's structure and ground state.", "In our tests on five chlorides and bromides, the gap in r²SCAN with a U was up to 1.5 eV too narrow. We have tested no fluoride, whose gap may be several eV too narrow.", "r²SCAN+U can choose the wrong magnetic order, or give one to a crystal that really has none.", "A U can give moments to a compound with one d electron that really has none, as it does the metal SrVO₃, and VO₂, whose ions really pair."], "caution": "Some of these results are doubtful; see the notes after them.", "structure": {"cell": {"a": 5.104, "b": 5.108, "c": 13.165, "alpha": 89.69, "beta": 90.08, "gamma": 60.35}, "sites": [["V", "1a", 0, 0, 0], ["V", "1a", 0.0109, 0.9877, 0.4968], ["V", "1a", 0.3495, 0.3177, 0.8323], ["V", "1a", 0.3905, 0.3148, 0.3308], ["V", "1a", 0.6599, 0.6745, 0.6651], ["V", "1a", 0.6929, 0.6449, 0.1662], ["O", "1a", 0.2735, 0.1088, 0.9049], ["O", "1a", 0.4526, 0.5998, 0.7386], ["O", "1a", 0.6053, 0.4337, 0.2363], ["O", "1a", 0.6828, 0.0971, 0.4019], ["O", "1a", 0.7948, 0.9225, 0.0744], ["O", "1a", 0.9398, 0.78, 0.5713], ["F", "1a", 0.0252, 0.6051, 0.2444], ["F", "1a", 0.0438, 0.4088, 0.7301], ["F", "1a", 0.0839, 0.6987, 0.8978], ["F", "1a", 0.0962, 0.2673, 0.4041], ["F", "1a", 0.2866, 0.6814, 0.4054], ["F", "1a", 0.3538, 0.9582, 0.5727], ["F", "1a", 0.3864, 0.7363, 0.0626], ["F", "1a", 0.4192, 0.0178, 0.234], ["F", "1a", 0.6338, 0.0113, 0.742], ["F", "1a", 0.6872, 0.2877, 0.9105], ["F", "1a", 0.7537, 0.3688, 0.5643], ["F", "1a", 0.9773, 0.3338, 0.0768]], "relaxed_in": "r²SCAN+U (U = 1 eV on V)", "starting_structure": "a calculated one from the Materials Project"}, "values": {"sites": {"V1": {"Vzz_1e21_V_per_m2": 1.69, "asymmetry": 0.25, "Vzz_axis": "towards a neighbouring O", "isotope": "51V", "quadrupole_coupling_size_MHz": 2.13, "highest_NQR_line_MHz": 0.453}, "V2": {"Vzz_1e21_V_per_m2": -1.74, "asymmetry": 0.31, "Vzz_axis": "at 85° to its shortest bond (to O)", "isotope": "51V", "quadrupole_coupling_size_MHz": 2.18, "highest_NQR_line_MHz": 0.463}, "V3": {"Vzz_1e21_V_per_m2": 1.33, "asymmetry": 0.26, "Vzz_axis": "towards a neighbouring O", "isotope": "51V", "quadrupole_coupling_size_MHz": 1.67, "highest_NQR_line_MHz": 0.356}, "V4": {"Vzz_1e21_V_per_m2": -3.07, "asymmetry": 0.55, "Vzz_axis": "at 90° to its shortest bond (to O)", "isotope": "51V", "quadrupole_coupling_size_MHz": 3.86, "highest_NQR_line_MHz": 0.801}, "V5": {"Vzz_1e21_V_per_m2": 1.45, "asymmetry": 0.23, "Vzz_axis": "towards a neighbouring O", "isotope": "51V", "quadrupole_coupling_size_MHz": 1.83, "highest_NQR_line_MHz": 0.389}, "V6": {"Vzz_1e21_V_per_m2": 1.96, "asymmetry": 0.43, "Vzz_axis": "towards a neighbouring O", "isotope": "51V", "quadrupole_coupling_size_MHz": 2.46, "highest_NQR_line_MHz": 0.518}, "O1": {"Vzz_1e21_V_per_m2": -0.82, "asymmetry": 0.25, "isotope": "17O", "quadrupole_coupling_size_MHz": 0.505, "highest_NQR_line_MHz": 0.15}, "O2": {"Vzz_1e21_V_per_m2": -0.87, "asymmetry": 0.21, "isotope": "17O", "quadrupole_coupling_size_MHz": 0.536, "highest_NQR_line_MHz": 0.159}, "O3": {"Vzz_1e21_V_per_m2": -1.07, "asymmetry": 0.8, "isotope": "17O", "quadrupole_coupling_size_MHz": 0.66, "highest_NQR_line_MHz": 0.18}, "O4": {"Vzz_1e21_V_per_m2": -1.07, "asymmetry": 0.89, "isotope": "17O", "quadrupole_coupling_size_MHz": 0.663, "highest_NQR_line_MHz": 0.178}, "O5": {"Vzz_1e21_V_per_m2": -0.63, "asymmetry": 0.51, "isotope": "17O", "quadrupole_coupling_size_MHz": 0.388, "highest_NQR_line_MHz": 0.111}, "O6": {"Vzz_1e21_V_per_m2": -1.08, "asymmetry": 0.39, "isotope": "17O", "quadrupole_coupling_size_MHz": 0.672, "highest_NQR_line_MHz": 0.196}, "F1": {"Vzz_1e21_V_per_m2": 10.7, "asymmetry": 0.21}, "F2": {"Vzz_1e21_V_per_m2": 12.3, "asymmetry": 0.04}, "F3": {"Vzz_1e21_V_per_m2": 12.2, "asymmetry": 0.06}, "F4": {"Vzz_1e21_V_per_m2": 10.3, "asymmetry": 0.2}, "F5": {"Vzz_1e21_V_per_m2": 12.2, "asymmetry": 0.18}, "F6": {"Vzz_1e21_V_per_m2": 11.0, "asymmetry": 0.34}, "F7": {"Vzz_1e21_V_per_m2": 12.3, "asymmetry": 0.04}, "F8": {"Vzz_1e21_V_per_m2": 11.9, "asymmetry": 0.23}, "F9": {"Vzz_1e21_V_per_m2": 11.2, "asymmetry": 0.36}, "F10": {"Vzz_1e21_V_per_m2": 11.3, "asymmetry": 0.35}, "F11": {"Vzz_1e21_V_per_m2": 12.6, "asymmetry": 0.04}, "F12": {"Vzz_1e21_V_per_m2": 11.3, "asymmetry": 0.37}}}, "ground_state": {"method": "r²SCAN+U", "program": "dft", "energy_above_hull_meV_per_atom": 20, "magnetic_order": "ferrimagnetic"}, "notes_on_the_results": {"notes": ["By Löwdin's projections, V2's d orbitals hold 3.11 electrons, and dxy + dx²−y² − (dxz + dyz)/2 − dz² is −0.17, with z along the axis of Vzz; V4's d orbitals hold 3.09 electrons, and dxy + dx²−y² − (dxz + dyz)/2 − dz² is −0.19, with z along the axis of Vzz; V6's d orbitals hold 3.07 electrons, and dxy + dx²−y² − (dxz + dyz)/2 − dz² is +0.33, with z along the axis of Vzz. These counts move charge from anions to cations, so they compare only between sites with like neighbours, and to about 0.03 electron. A positive imbalance makes Vzz more positive, but uneven p orbitals, which aren't counted, often outweigh it.", "Where the asymmetry is near 1, Vzz's sign and axis say little.", "The remaining notes are on the crystal's structure and ground state.", "The crystal lies 20 meV per atom above another structure of this formula, one from our own calculations in space group Cc.", "The electrons with a U may settle in several states, and this is the lowest that a search found in this cell."]}, "run_times": {"this_property": ["r²SCAN+U single point with electric field gradients (24 atoms, 160 k-points, spin-polarised): 85 s on 16 vCPUs (AMD EPYC).", "r²SCAN+U single point (24 atoms, 160 k-points, spin-polarised): 3.6 min on 16 vCPUs (Intel Xeon).", "Together these used 81 vCPU-minutes."]}}